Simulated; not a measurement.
{"formula": "Pb2SICl", "space_group": "P3m1", "property": "band gap", "method": {"name": "HSE06, without phonons or spin–orbit coupling, but for the values that name the coupling", "program": "dft", "known_error": "In our tests on ten halides of Tl or Pb, HSE06 without spin–orbit coupling missed the measured gap by 0.3 eV on average, either way."}, "notes": ["The change that spin–orbit coupling makes to the gap is from HSE06 made self-consistent with it.", "In our tests on five halides of Tl or Pb, HSE06's gap with the coupling was 0.4 to 1.0 eV narrower than the measured one."], "structure": {"cell": {"a": 4.851, "c": 7.911}, "sites": [["Pb", "1a", 0, 0, 0], ["Pb", "1b", "1/3", "2/3", 0.4494], ["S", "1a", 0, 0, 0.3434], ["I", "1c", "2/3", "1/3", 0.7283], ["Cl", "1b", "1/3", "2/3", 0.0697]], "relaxed_in": "r²SCAN+rVV10", "starting_structure": "a calculated one from the Alexandria database"}, "values": {"band_gap_eV": 2.4, "gap_type": "indirect", "valence_top_at": "H", "conduction_bottom_at": "A", "least_direct_gap_eV": 2.71, "least_direct_gap_at": "A", "band_gap_with_spin_orbit_eV": 1.71, "least_direct_gap_with_spin_orbit_eV": 2.01}, "ground_state": {"method": "r²SCAN+rVV10", "program": "dft", "energy_above_hull_meV_per_atom": 76, "band_gap_eV": 1.99, "band_gap_with_spin_orbit_eV": 1.31, "magnetic_order": "none"}, "run_times": {"this_property": ["HSE06 single point with band energies, 2 runs (5 atoms): 15 s (75 k-points, bands at 6 k-points) and 17 s (36 k-points, bands at 3 k-points) on 16 vCPUs (Intel Xeon).", "HSE06+SOC single point with band energies (5 atoms, 36 k-points, bands at 3 k-points): 84 s on 16 vCPUs (Intel Xeon).", "Together these used 31 vCPU-minutes."]}}